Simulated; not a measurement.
{"formula": "C10H15LiO2S", "space_group": "P-1", "property": "orbital make-up of the electronic states", "method": {"name": "r²SCAN+rVV10, with Löwdin's projections of the states", "program": "our DFT code", "known_error": "In our tests on 61 crystals, our DFT code and VASP agreed within 0.05 eV on a centre and 1 point on a share nine times in ten, but another choice of orbitals often changes a share by 10 to 60% of itself, and typically moves a centre by 0.1 eV, or by 0.3 for an early metal's d and 0.7 for a metal's p."}, "notes": ["Our DFT code projects the states on free atoms' orbitals, made orthogonal by Löwdin's method, and our own script averages over energy, so counts and shares are approximate.", "A shell's centre is the mean energy of the middle 80% of its filled states, over all its element's atoms, and its marks are the means around their 10% and 90% points. Its count includes its share of the bonds, so a formally empty shell has one too.", "What a shell has below the lowest energy that is counted, as in the 2s bands of N, O and F, is left out, so its count can be short.", "Energies are from the valence-band top, and states are counted down to −12 eV. A shell may have gaps between its marks, so its centre is a mean and needn't be a level. Weight in a distant band can pull a mark far out, and the centre too.", "The shares of the highest filled and the lowest empty state are means over any states that are degenerate with them. Those within 0.3 eV can differ, since a flatter band nearby can outweigh that state.", "The rest of the states lies in shells that aren't named, such as most elements' outer s, or in no orbital, as between the atoms. Most metals' empty p shells aren't projected on, so their neighbours' counts and shares take in part of that weight.", "The remaining notes are on the crystal's structure and ground state.", "In a crystal of molecules, the gap in r²SCAN+rVV10 was typically 35 to 45% narrower than by G₀W₀ in our tests."], "values": {"filled_shells": {"H 1s": {"electrons_per_atom": 0.7, "centre_eV": -5.54, "lower_mark_eV": -9.9, "upper_mark_eV": -2.3}, "C 2p": {"electrons_per_atom": 2.9, "centre_eV": -4.73, "lower_mark_eV": -8.5, "upper_mark_eV": -0.6}, "O 2p": {"electrons_per_atom": 4.4, "centre_eV": -4.35, "lower_mark_eV": -8.1, "upper_mark_eV": -1.3}, "S 3p": {"electrons_per_atom": 3.8, "centre_eV": -2.87, "lower_mark_eV": -7.1, "upper_mark_eV": -0.5}}, "shares_within_0.3_eV_of_the_valence_band_top_percent": {"C 2p": 85, "S 3p": 2, "H 1s": 2, "O 2p": 1, "the rest": 10}, "shares_within_0.3_eV_of_the_conduction_band_bottom_percent": {"C 2p": 67, "S 3p": 15, "H 1s": 5, "O 2p": 1, "the rest": 13}, "shares_of_the_highest_filled_state_percent": {"C 2p": 94, "H 1s": 2, "O 2p": 1, "the rest": 2}, "shares_of_the_lowest_empty_state_percent": {"C 2p": 66, "S 3p": 13, "H 1s": 6, "O 2p": 1, "the rest": 14}}, "structure": {"cell": {"a": 8.164, "b": 8.022, "c": 9.783, "alpha": 100.91, "beta": 108.53, "gamma": 112.99}, "sites": [["Li", "2i", 0.0889, 0.4276, 0.4558], ["H", "2i", 0.0498, 0.0345, 0.1509], ["H", "2i", 0.0723, 0.7199, 0.0688], ["H", "2i", 0.0762, 0.2712, 0.1717], ["H", "2i", 0.1223, 0.119, 0.6829], ["H", "2i", 0.1496, 0.95, 0.5568], ["H", "2i", 0.2736, 0.8628, 0.959], ["H", "2i", 0.2821, 0.09, 0.0185], ["H", "2i", 0.3175, 0.4489, 0.0541], ["H", "2i", 0.3368, 0.8856, 0.4554], ["H", "2i", 0.3602, 0.7606, 0.2988], ["H", "2i", 0.3781, 0.9284, 0.7731], ["H", "2i", 0.3782, 0.247, 0.4941], ["H", "2i", 0.4397, 0.1736, 0.8573], ["H", "2i", 0.4381, 0.1442, 0.3512], ["H", "2i", 0.4526, 0.3761, 0.3767], ["C", "2i", 0.0078, 0.868, 0.8205], ["C", "2i", 0.0173, 0.3441, 0.8748], ["C", "2i", 0.0616, 0.6481, 0.2749], ["C", "2i", 0.0751, 0.4467, 0.6724], ["C", "2i", 0.145, 0.9921, 0.6676], ["C", "2i", 0.2192, 0.4324, 0.9419], ["C", "2i", 0.2318, 0.9643, 0.9184], ["C", "2i", 0.2797, 0.7413, 0.371], ["C", "2i", 0.3207, 0.0238, 0.8065], ["C", "2i", 0.4753, 0.2797, 0.4361], ["O", "2i", 0.021, 0.1688, 0.3373], ["O", "2i", 0.3232, 0.6246, 0.4554], ["S", "2i", 0.3033, 0.525, 0.8179]], "relaxed_in": "r²SCAN+rVV10", "starting_structure": "a measured one from the Crystallography Open Database"}, "ground_state": {"method": "r²SCAN+rVV10", "program": "our DFT code", "energy_above_hull_meV_per_atom": 227, "magnetic_order": "none"}, "run_times": {"this_property": ["Our DFT code, r²SCAN+rVV10 single point with density of states (58 atoms, 48 k-points, 504-point k-mesh for the density of states): 2.2 min on 16 vCPUs (AMD EPYC)."]}}